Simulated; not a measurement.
{"formula": "V5W4Ru", "space_group": "P4/mmm", "property": "optical response and colour of a metal", "method": {"name": "r²SCAN", "program": "dft", "known_error": "In our tests on 21 metals, its reflectance near 633 nm missed the measured one by 4 percentage points in the median, but by 19 to 28 in copper, TiN and AuAl₂, and in an earlier test by 38 in VN."}, "notes": ["The spectrum is that of independent particles, without local fields or spin–orbit coupling. The free electrons' damping isn't calculated, but taken as 0.1 eV. The transitions between bands are smeared by 0.1 eV, and their lifetimes, which would smooth peaks and dips, are left out.", "A reflectance is a flat surface's at normal incidence, and the colour is that of its mirror reflection in daylight. They and ε are means over polarisations. The film is free-standing and has that mean ε, and the sunlight is AM1.5G. The sphere is far smaller than the wavelength, and a value for a range is a mean over photon energy.", "The lowest plasmon is taken as the first energy at which ε₁ rises through zero with an ε₂ under 2, or under 5 if that zero is sharp. The strongest peak of energy loss can lie far higher. Over 8 eV ε₁ often grazes zero, so the plasmon can be many eV wide, and another zero could have counted. Its energy hasn't been tested against measurement."], "structure": {"cell": {"a": 3.047, "c": 15.311}, "sites": [["V", "1a", 0, 0, 0], ["V", "2g", 0, 0, 0.2023], ["V", "2g", 0, 0, 0.4019], ["W", "2h", 0.5, 0.5, 0.1007], ["W", "2h", 0.5, 0.5, 0.3024], ["Ru", "1d", 0.5, 0.5, 0.5]], "relaxed_in": "r²SCAN", "starting_structure": "a calculated one from the Alexandria database"}, "values": {"unscreened_plasma_energy_of_free_electrons_eV": 5.98, "least_unscreened_plasma_energy_over_polarisations_eV": 5.15, "polarisation_of_plasmon_and_onset": "across c", "lowest_plasmon_eV": 12.1, "interband_onset_eV": null, "reflectance_percent": {"450 nm": 57, "550 nm": 57, "633 nm": 59, "650 nm": 60}, "permittivity_at_633_nm": {"ε1": -1.7, "ε2": 26}, "interband_ε2": {"0.5 eV": 68, "0.75 eV": 49, "1 eV": 43, "1.25 eV": 38, "1.5 eV": 33, "2 eV": 26, "3 eV": 22, "5 eV": 19}, "plasmonic_quality_−ε1/ε2_at_633_nm": 0.07, "colour_CIELAB": {"L*": 80, "a*": 1, "b*": 1, "C*": 1}, "sunlight_absorbed_by_an_opaque_piece_percent": 35, "daylight_through_a_10_nm_film_percent": 17, "width_of_hyperbolic_range_eV": 0.0, "absorption_of_a_small_sphere_in_water_um2_per_um3": {"400 to 700 nm": 10, "700 to 1350 nm": 3.8}, "mean_interband_ε2_from_800_to_2500_nm": 44}, "ground_state": {"method": "r²SCAN", "program": "dft", "energy_above_hull_meV_per_atom": 32, "magnetic_order": "none"}, "notes_on_the_results": {"notes": ["The free electrons' plasma energy is 5.98 eV (6.4 across c and 5.2 along c). The plasmon is given for light polarised across c, where the crystal conducts best. That polarisation's ε₁ first rises through zero at 2.06 eV, but with an ε₂ of 26 that is too damped to count as a plasmon. The lowest zero that is sharp, or has little loss, is the plasmon at 12.10 eV.", "For light polarised across c, the ε₂ of the transitions between bands is already over 1 at 0.3 eV, the lowest energy that is looked at, so no onset is given. A clear window, in which it stays under 1 just above the plasmon, is looked for only where the plasmon lies under 5 eV.", "The absorption of a small sphere of it in water has no strong, clear peak between 0.5 and 5 eV, but rises to 28 μm² per μm³ by 5 eV. The sphere's plasmon needs ε₁ near −3.5 and a small ε₂.", "From 2.52 eV to 3.55 eV, ε₁ is negative for one polarisation and positive for another, and that is the widest of several such stretches. But to count as hyperbolic it has to be larger in size than ε₂ in both, and no such range is 0.05 eV wide. Within that stretch it comes nearest at 3.43 eV, where ε is −1.4 + 23i across c and 1.3 + 23i along c."]}, "run_times": {"this_property": ["r²SCAN single point with independent-particle optics (10 atoms, 392 k-points, 165 bands, k·p interpolation between the k-points): 2.5 min on 4 vCPUs (Intel Xeon)."]}}